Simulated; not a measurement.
{"formula": "Y4Sc2C3S3", "space_group": "C2/c", "property": "effective masses", "method": {"name": "r²SCAN without spin–orbit coupling or phonons, as the bare bands' conductivity masses, averaged over each edge's carriers at 300 K", "program": "The DFT code and BoltzTraP2 26.3.1"}, "notes": ["A carrier's mass is the harmonic mean over directions.", "The distance to the next band is the least at one k-point, among the states within 0.1 eV of the edge.", "Coordinates of k are in the reciprocal axes of the conventional cell."], "caution": "Some of these results are doubtful; see the notes after them.", "values": {"electron_mass_mₑ": 0.31, "electron_masses_by_direction_mₑ": {"along a": 0.23, "along b": 0.25, "normal to the ab plane": 0.72}, "electron_density_of_states_mass_mₑ": 0.88, "effective_density_of_conduction_states_at_300_K_per_cm3": 2.1e+19, "conduction_bottom_at": "zone-boundary point k = (1, 0, 0)", "distance_to_the_next_conduction_band_eV": 0.45, "hole_mass_mₑ": 0.52, "hole_masses_by_direction_mₑ": {"normal to the ab plane": 0.46, "along a": 0.55, "along b": 0.55}, "hole_density_of_states_mass_mₑ": 0.76, "effective_density_of_valence_states_at_300_K_per_cm3": 1.7e+19, "valence_top_at": "Γ", "distance_to_the_next_valence_band_eV": 0.0}, "structure": {"cell": {"a": 10.874, "b": 6.277, "c": 13.126, "beta": 105.95}, "sites": [["Y", "8f", 0.1188, 0.0842, 0.1061], ["Y", "8f", 0.215, 0.0822, 0.3939], ["Sc", "8f", 0.0496, 0.4181, 0.9029], ["C", "4c", 0.25, 0.25, 0], ["C", "8f", 0.079, 0.2631, 0.5], ["S", "4e", 0, 0.9007, 0.25], ["S", "8f", 0.159, 0.4242, 0.2503]], "relaxed_in": "r²SCAN", "starting_structure": "a calculated one from the Open Quantum Materials Database"}, "ground_state": {"method": "r²SCAN", "program": "dft", "energy_above_hull_meV_per_atom": 51, "magnetic_order": "none"}, "notes_on_the_results": {"notes": ["Two bands meet at the valence top.", "The gap of these bands, 0.28 eV, is well under HSE06's with spin–orbit coupling, 0.61, so a light band's mass is probably too light.", "The remaining notes are on the crystal's structure and ground state.", "In r²SCAN, a gap as narrow as this crystal's is often half the real one, or less."], "on_the_method": {"known_error": "These bands' gap is far from HSE06's, which our tests don't cover, and a light band's mass can then be off by a factor of two or more."}}, "run_times": {"this_property": ["r²SCAN single point with band energies, 6 runs (24 atoms, 64 k-points): from 16 s (bands at 43 k-points) to 59 s (bands at 258 k-points) on 16 vCPUs (AMD EPYC), summing to 4.2 min.", "BoltzTraP2, band interpolation and Boltzmann transport (24 atoms, 6 bands, 809 irreducible k-points): 26 s on 4 vCPUs (AMD EPYC).", "Together these used 68 vCPU-minutes."]}}